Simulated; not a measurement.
{"formula": "Sr2Au3ZnSb4", "space_group": "P-4m2", "property": "Mössbauer parameters", "of": {"nucleus": "121Sb"}, "method": {"name": "r²SCAN+rVV10", "program": "dft", "known_error": "In our tests its isomer shifts missed 16 measured ones by 0.5 mm/s on average, and its quadrupole couplings missed 83 measured ones of various elements, three of them Sb's, by 10% in the median."}, "notes": ["The parameters are for atoms at rest. Velocities are for the γ ray of 37.13 keV. The coupling is eQVzz, for the ground level's tabulated quadrupole moment Q of −543 mb (Stone, IAEA, INDC(NDS)-0833, 2021). A site's number counts its element's sites in the structure's order.", "The isomer shift is against InSb, from the density at the nucleus by a straight line that is fitted to the measured shifts of 16 sites. In our tests that line put InSb itself at +0.47 mm/s, and not at zero. How well it ranks similar crystals hasn't been tested.", "Spin–orbit coupling is left out, which can move the gradients at and beside Au and Sb. In our tests it moved some heavy elements' by next to nothing, and Bi's in Bi₂Se₃ by over half."], "caution": "Some of these results are doubtful; see the notes after them.", "values": {"sites": {"Sb1": {"isomer_shift_mm_per_s": -2.35, "quadrupole_coupling_mm_per_s": 8.1, "Vzz_1e21_V_per_m2": -18.5, "asymmetry": 0, "Vzz_axis": "along c"}, "Sb2": {"isomer_shift_mm_per_s": -2.32, "quadrupole_coupling_mm_per_s": 8.69, "Vzz_1e21_V_per_m2": -19.8, "asymmetry": 0, "Vzz_axis": "along c"}, "Sb3": {"isomer_shift_mm_per_s": 1.25, "quadrupole_coupling_mm_per_s": -1.55, "Vzz_1e21_V_per_m2": 3.53, "asymmetry": 0.16, "Vzz_axis": "along c (towards a neighbouring Au)"}}, "mean_isomer_shift_mm_per_s": -0.54}, "structure": {"cell": {"a": 4.725, "c": 11.363}, "sites": [["Sr", "2g", 0, 0.5, 0.2439], ["Au", "1a", 0, 0, 0], ["Au", "2g", 0, 0.5, 0.6388], ["Zn", "1b", 0.5, 0.5, 0], ["Sb", "1c", 0.5, 0.5, 0.5], ["Sb", "1d", 0, 0, 0.5], ["Sb", "2g", 0, 0.5, 0.8713]], "relaxed_in": "r²SCAN+rVV10", "starting_structure": "a calculated one from the Alexandria database"}, "ground_state": {"method": "r²SCAN+rVV10", "program": "dft", "energy_above_hull_meV_per_atom": 103, "magnetic_order": "none"}, "notes_on_the_results": {"notes": ["At Sb3, a coarser mesh of k-points changes the quadrupole coupling by 0.10 mm/s.", "By Löwdin's projections, Sb1's valence shell holds 1.76 s and 3.51 p electrons, of which the p orbital along the axis of Vzz holds 1.33 electrons, and the two across it 1.09 each on average; Sb2's valence shell holds 1.76 s and 3.51 p electrons, of which the p orbital along the axis of Vzz holds 1.35 electrons, and the two across it 1.08 each on average; Sb3's valence shell holds 1.63 s and 4.05 p electrons, of which the p orbital along the axis of Vzz holds 1.31 electrons, and the two across it 1.37 each on average. These counts move charge from anions to cations, so they compare only between sites with like neighbours, and to about 0.03 electron. In our tests such counts followed large changes of a gradient, but not always those of about 10%. In a few test crystals an s electron was worth about −19 mm/s of shift, and a p electron +1."]}, "run_times": {"this_property": ["r²SCAN+rVV10 single point with electric field gradients, 2 runs (10 atoms): 20 s (726 k-points) and 47 s (1,440 k-points) on 16 vCPUs.", "r²SCAN+rVV10 single point (10 atoms, 384 k-points): 79 s on 4 vCPUs (Intel Xeon).", "Together these used 23 vCPU-minutes."]}}